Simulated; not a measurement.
{"formula": "K2GeOS2", "space_group": "C2/m", "property": "refractive index and optical absorption", "method": {"name": "r²SCAN+rVV10 by independent particles, moved to HSE06's gap, without excitons, local fields, phonons or spin–orbit coupling", "program": "dft", "known_error": "In our tests on 54 crystals with direct gaps over 1.2 eV, it missed the refractive index measured below the gap by 3% on average, while Abbe numbers were about a quarter too high, and absorption near the edge was often only half the measured."}, "notes": ["The remaining notes are on the crystal's structure and ground state.", "The gap in r²SCAN+rVV10 is typically 20 to 30% too narrow, by our tests."], "structure": {"cell": {"a": 13.364, "b": 6.323, "c": 9.184, "beta": 130.12}, "sites": [["K", "4i", 0.0669, 0, 0.3133], ["K", "4i", 0.3137, 0, 0.1985], ["Ge", "4i", 0.385, 0, 0.8252], ["O", "4g", 0, 0.2973, 0], ["S", "4i", 0.2024, 0, 0.7707], ["S", "4i", 0.3817, 0, 0.5887]], "relaxed_in": "r²SCAN+rVV10", "starting_structure": "a calculated one, made by putting other elements into a structure from the Materials Project or the Crystallography Open Database and relaxing it with the learned potential PET-OMat"}, "values": {"refractive_index_at_long_wavelengths": 1.83, "electronic_permittivity": 3.36, "refractive_index_at_589_nm": 1.88, "refractive_index_at_589_nm_by_polarisation": {"along b": 1.75, "at 59° from c": 1.86, "at 19° from a": 2.01}, "birefringence_at_long_wavelengths": 0.223, "birefringence_at_589_nm": 0.254, "abbe_number": 26, "onset_of_direct_absorption_at_1_per_μm_eV": 4.41, "onset_above_band_gap_eV": 0.27, "onset_of_direct_absorption_at_10_per_μm_eV": 5.28, "direct_absorption_at_589_nm_per_μm": 0, "efficiency_of_an_ideal_solar_cell_0.5_μm_thick_by_direct_absorption_percent": 0.0}, "ground_state": {"method": "r²SCAN+rVV10", "program": "dft", "energy_above_hull_meV_per_atom": 18, "magnetic_order": "none"}, "notes_on_the_results": {"notes": ["Every transition is moved up by 0.74 eV, which makes the least direct gap 4.26 eV, as in HSE06. The band gap in HSE06 is 4.13 eV, and without phonons nothing is absorbed between the two.", "The transition across r²SCAN+rVV10's least direct gap, at Γ, is weak: its Kane energy 2|p|²/m is 0.76 eV, as a mean over polarisations. The first transition at that point whose mean Kane energy is 1 eV or more lies 0.18 eV higher.", "Some polarisation reaches 1 per μm at 4.29 eV, and at 4.50 eV all of them do, a spread of 0.21 eV. The first polarisation lies at 25° from c and the last along b, 90° apart.", "Up to 11 eV, the mean ε₂, smoothed by 0.1 eV, has peaks of 4.1 at 6.2 eV, 5.5 at 8.0 eV, 4.3 at 8.9 eV and 4.5 at 9.4 eV.", "The onsets share the error of HSE06's gap. In our tests on crystals other than halides to which it gave 4 to 6 eV, HSE06 missed 14 measured band gaps by 0.4 eV on average, nearly always too narrow, and 28 edges of absorption by as much, either way."]}, "run_times": {"this_property": ["HSE06 single point with band energies (12 atoms, 18 k-points, bands at 5 k-points): 13 s on 16 vCPUs (AMD EPYC).", "r²SCAN+rVV10 single point with independent-particle optics (12 atoms, 60 k-points, 30-point k-mesh for the optics, 105 bands, k·p interpolation between the k-points): 2.7 min on 4 vCPUs (Intel Xeon).", "r²SCAN+rVV10 single point with independent-particle optics (12 atoms, 60 k-points, 1 k-point for the optics, 28 empty bands): 44 s on 4 vCPUs (Intel Xeon).", "Together these used 17 vCPU-minutes."]}}